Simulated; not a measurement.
{"formula": "LiSrAl3N4", "space_group": "P-1", "property": "band gap under pressure", "method": {"name": "r²SCAN, from cells of slightly less and more volume with the shape and atoms relaxed, at 0 K", "program": "dft", "known_error": "In our tests of r²SCAN on nine mostly stiff crystals without moments, the gap's dE/d ln V was on average 1.0 eV from the measured one and its dE/dP 7 meV per GPa, though a soft crystal's error per GPa can be many times that."}, "notes": ["The remaining notes are on the crystal's structure and ground state.", "The gap in r²SCAN is typically 20 to 30% too narrow, by our tests."], "caution": "Some of these results are doubtful; see the notes after them.", "structure": {"cell": {"a": 5.838, "b": 7.473, "c": 9.917, "alpha": 83.63, "beta": 76.83, "gamma": 79.59}, "sites": [["Li", "2i", 0.0313, 0.1738, 0.3881], ["Li", "2i", 0.2897, 0.3203, 0.8552], ["Sr", "2i", 0.4762, 0.1159, 0.1283], ["Sr", "2i", 0.4957, 0.366, 0.3727], ["Al", "2i", 0.031, 0.939, 0.1244], ["Al", "2i", 0.0524, 0.4543, 0.6232], ["Al", "2i", 0.0635, 0.7035, 0.8669], ["Al", "2i", 0.3216, 0.057, 0.6003], ["Al", "2i", 0.325, 0.5597, 0.1019], ["Al", "2i", 0.3318, 0.7915, 0.3525], ["N", "2i", 0.1144, 0.4171, 0.2202], ["N", "2i", 0.1263, 0.145, 0.9957], ["N", "2i", 0.1507, 0.6324, 0.4716], ["N", "2i", 0.1589, 0.9093, 0.7387], ["N", "2i", 0.3018, 0.7908, 0.1674], ["N", "2i", 0.331, 0.2952, 0.6438], ["N", "2i", 0.3373, 0.0228, 0.4117], ["N", "2i", 0.3488, 0.5686, 0.9075]], "relaxed_in": "r²SCAN", "starting_structure": "a calculated one from the Materials Project"}, "values": {"gap_slope_with_pressure_meV_per_GPa": 2.9, "gap_slope_with_log_volume_eV": -0.41, "least_direct_gap_slope_with_log_volume_eV": -1.21, "hydrostatic_bulk_modulus_GPa": 139}, "ground_state": {"method": "r²SCAN", "program": "dft", "energy_above_hull_meV_per_atom": 0, "band_gap_eV": 3.45, "magnetic_order": "none"}, "notes_on_the_results": {"notes": ["With 2% less and more volume (steps of 0.02 in ln V), and the shape and atoms relaxed, the pressure changes by +2.89 and −2.67 GPa, which is a bulk modulus of 139 GPa. Each 1% of volume changes a by 0.34%, b by 0.34% and c by 0.31%, and the angles too.", "The r²SCAN gap changes by +8 meV when squeezed and by −9 meV when stretched, so dE/d ln V is −0.41 eV and dE/dP is 2.9 meV per GPa.", "The least direct gap changes by +23 meV when squeezed and by −25 meV when stretched, so its dE/d ln V is −1.21 eV and its dE/dP is 8.7 meV per GPa.", "A slope of under 1 eV in the volume is within the method's error, so even its sign is unsure."]}, "run_times": {"this_property": ["r²SCAN relaxation in a fixed cell, 9 runs (36 atoms, 100 k-points): from 29 s (2 steps) to 54 s (5 steps) on 16 vCPUs (AMD EPYC), summing to 6.6 min.", "r²SCAN single point with band energies, 3 runs (36 atoms, bands at 80 k-points): from 18 s (30 k-points) to 19 s (24 k-points) on 16 vCPUs (AMD EPYC), summing to 56 s.", "Together these used 2.0 vCPU-hours."]}}